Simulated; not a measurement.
{"formula": "YbRe3O12", "space_group": "P6_3/m", "property": "Bader charges", "method": {"name": "r²SCAN, with Bader's analysis of the density", "program": "our DFT code", "known_error": "In our tests on over 100 crystals, our DFT code's and VASP's mean charges of an element differed by 0.01 e in the median, and by about 0.3 e at most, in perchlorates, where our DFT code's match a calculation with all the electrons."}, "notes": ["Sites are numbered by element in the order of the structure's list, and are given only where an element's atoms differ by 0.05 e or more.", "A Bader charge is not an oxidation state: in a salt it's usually smaller, and in an alloy it also counts how the atoms share the space.", "Our own script averages the atoms' charges, and gives any maximum of the density on a bond between two like atoms of a non-metal or metalloid to those atoms.", "The values leave out spin–orbit coupling.", "The remaining notes are on the crystal's structure and ground state.", "r²SCAN binds trivalent Yb too weakly, by about 0.6 eV for each Yb atom beyond its usual error, and divalent YbCl₂ by 0.4, in our tests against measurement. It also puts Yb's filled 4f levels too high, which narrows the gap of a compound of divalent Yb or closes it.", "Beside the open 4f shell of trivalent Ce, Eu or Yb, the gap in r²SCAN usually opens at the 4f levels, and was 4 to 8 times too narrow in our tests on five oxides.", "With spin–orbit coupling a gap in r²SCAN is usually too narrow, so it needn't be nearer the real one than the gap without.", "r²SCAN can choose the wrong magnetic order, or give one to a crystal that really has none."], "caution": "The crystal's structure or ground state is in some doubt; see the notes after the results.", "values": {"mean_charges_e": {"Yb": 2.35, "Re": 2.97, "O": -0.94}, "charges_of_unlike_sites_e": {"O1": -0.94, "O2": -0.82, "O3": -1.0}, "mean_basin_volumes_Å3": {"Yb": 11.6, "Re": 11.8, "O": 16.6}}, "structure": {"cell": {"a": 9.995, "c": 6.041}, "sites": [["Yb", "2c", "1/3", "2/3", 0.25], ["Re", "6h", 0.3969, 0.0922, 0.25], ["O", "6h", 0.1073, 0.4008, 0.25], ["O", "6h", 0.2754, 0.165, 0.25], ["O", "12i", 0.1576, 0.6427, 0.5169]], "relaxed_in": "r²SCAN", "starting_structure": "a calculated one from the Materials Project"}, "ground_state": {"method": "r²SCAN", "program": "our DFT code", "energy_above_hull_meV_per_atom": 0, "magnetic_order": "ferromagnetic", "kind_of_order_is_decided_in_this_method": false}, "notes_on_the_results": {"notes": ["The basins leave out 6% of the cell, where the density is under 0.001 electrons per bohr³.", "The remaining notes are on the crystal's structure and ground state.", "The magnetic order is undecided, since the lowest states are too close to rank with confidence.", "A distortion to a lower symmetry shifts atoms by up to 0.02 Å, which is averaged out in the structure that is given.", "The ground state's band edges weren't searched for again with spin–orbit coupling, so its gap with that may be too wide."]}, "run_times": {"this_property": ["Our DFT code, r²SCAN single point with Bader charges (64 atoms, 40 k-points, spin-polarised): 14 min on 16 vCPUs (AMD EPYC)."]}}